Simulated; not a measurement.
{"material": "KNbO₃/LaGa₀.₅Sc₀.₅O₃ on SrTiO₃(001)", "family": "junctions of perovskite oxides", "design": {"substrate": "SrTiO3", "face": "001", "first": "KNbO3", "second": "LaGa0.5Sc0.5O3"}, "junction": "KNbO₃/LaGa₀.₅Sc₀.₅O₃ on SrTiO₃(001)", "structure": "perovskite", "substrate": "SrTiO₃", "face": "(001)", "method": {"program": "dft", "version": "0.2.0 for most permittivities and relaxations of superlattices", "settings": "PAW at 520 eV. Each layer is relaxed in r²SCAN as a strained bulk crystal. Its band edges are those of a dielectric-dependent hybrid, which is PBE0 with its share of exact exchange set once to the inverse of the layer's electronic permittivity in r²SCAN. r²SCAN adds the shifts from a finer k-mesh and from spin–orbit coupling. The potentials at the atoms of an r²SCAN superlattice line up the two layers, whose middles are held while the interfaces relax, and the barriers are the mean of its two interfaces'."}, "check_against_measurements": {"summary": "The barrier for holes was compared with five measured junctions (Schafranek et al., 2011; Treske et al., 2015; Baniecki et al., 2017; Kim et al., 2019; Hoffmann et al., 2026), which are too few for a verdict. Two of the five are photoemission values that their authors think 0.3 and 0.4 eV too small, and two more junctions were left out since laboratories disagree. Its mean error was 0.58 eV in a value, more than the measured values' mean size of 0.34 eV, and 0.43 eV in a change between two junctions, which beats predicting no change (0.73 eV) only through one of the five. Two barriers calculated as 1.1 eV were measured as 0.16 and 0.30 eV, and one calculated as −0.54 eV as 0.15 eV. HSE06, which hadn't been chosen beforehand, did better on the same five, with 0.37 eV in a value and 0.16 eV in a change. The barrier for electrons did worse than predicting no change, with a mean error of 1.2 eV on six junctions, whose values were derived from valence offsets and gaps, or from tunnelling fits that their authors call underestimates (Kim et al., 2017 and 2019; Cho et al., 2021). Alloys and the gaps are unchecked.", "properties": {"barrier for holes": {"bar": "missed, with too few cases, an error in a change of 0.43 eV, against a bar of 0.35 and 0.73 for predicting no change, and an error in a value of 0.58 eV, against a bar of 0.17", "least_change_taken_as_resolved": "0.75 eV"}}, "failed": {"barrier for electrons": "an error in a change of 0.83 eV, against a bar of 0.13 and 0.27 for predicting no change"}}, "warnings": "An alloy is one small ordered cell, the interfaces are undoped, and the atoms don't vibrate. Whether a layer could be grown, or would relax its strain, separate or take another structure, is untested. Each bulk layer keeps a centre of inversion, so a ferroelectric is calculated unpolarised. The superlattice's free planes can polarise. In five junctions with a titanate, barring their moves in the plane changed the r²SCAN line-up by up to 0.05 eV. Relaxed in the DFT code's r²SCAN, eleven alloys' lattice constants lay from 0.1% below to 0.8% above the interpolated ones, so an alloy's strains can be out by that much. Two B cations in equal amounts are in rock-salt order, whose gap may be far from a random alloy's. The layers share an AO plane at one interface and a BO₂ plane at the other, and the barriers are the mean of the two. Those planes leave no charge even where the cations' valences differ, so any electron gas is left out.", "definitions": "The barrier for electrons is the second layer's conduction edge less the first's, and that for holes is the first's valence edge less the second's. Of the four methods, the last is the result, and the only one that the check against measurements speaks of. The substrate only sets the lattice in the plane. Strain is positive under tension, against a lattice that in an alloy is interpolated linearly between calculated ones.", "barriers_from_the_first_layer_into_the_second_eV": {"r²SCAN": {"electrons": 3.14, "holes": -0.262}, "HSE06": {"electrons": 3.646, "holes": -0.239}, "dielectric-dependent hybrid": {"electrons": 3.699, "holes": -0.02}, "that hybrid with spin–orbit coupling": {"electrons": 3.745, "holes": -0.017}}, "calculated_alignment": "between straddling and staggered, as one barrier is under 0.1 eV", "layers": [{"material": "KNbO₃", "is_an_ordered_model_of_an_alloy": false, "strains_along_the_cell_vectors_in_the_plane_percent": [-2.26, -2.26], "principal_strains_in_the_plane_percent": [-2.26, -2.26], "strain_along_the_growth_percent": 0.91, "mean_bonds_A": {"Nb–O": 1.974}, "mean_B_O_B_angles_degrees": {"in the plane": 179.7, "across the plane": 179.9}, "electronic_permittivity_r2scan": 5.63, "share_of_exact_exchange": 0.178, "orbitals_of_the_edges_r2scan": {"valence": {"O 2p": 0.999}, "conduction": {"Nb 4d": 1.0}}, "gap_eV": {"r²SCAN": 2.002, "HSE06": 2.894, "dielectric-dependent hybrid": 3.028, "that hybrid with spin–orbit coupling": 2.983}, "structure_before_relaxing_A": {"symbols": ["O", "O", "O", "O", "O", "O", "O", "O", "O", "O", "O", "O", "Nb", "Nb", "Nb", "Nb", "K", "K", "K", "K"], "cell": [[5.524, 0.0, 0.0], [0.0, 5.524, 0.0], [0.0, 0.0, 8.102603]], "positions": [[1.2429, 1.5191, -0.202594], [4.0049, 1.2429, 0.202594], [1.5191, 4.2811, -0.202594], [4.2811, 4.0049, 0.202594], [0.276161, 0.0, 2.025651], [2.485839, 2.762, 2.025651], [1.2429, 1.5191, 4.253895], [4.0049, 1.2429, 3.848708], [1.5191, 4.2811, 4.253895], [4.2811, 4.0049, 3.848708], [-0.276161, 0.0, 6.076952], [3.038161, 2.762, 6.076952], [0.0, 0.0, 0.0], [2.762, 2.762, 0.0], [0.0, 0.0, 4.051302], [2.762, 2.762, 4.051302], [2.762, 0.0, 2.025651], [0.0, 2.762, 2.025651], [2.762, 0.0, 6.076952], [0.0, 2.762, 6.076952]]}, "structure_after_relaxing_A": {"symbols": ["O", "O", "O", "O", "O", "O", "O", "O", "O", "O", "O", "O", "Nb", "Nb", "Nb", "Nb", "K", "K", "K", "K"], "cell": [[5.524, 0.0, 0.0], [0.0, 5.524, 0.0], [0.0, 0.0, 8.064634]], "positions": [[1.378053, 1.383935, 8.0637], [4.140053, 1.378065, 0.000934], [1.383947, 4.145935, 8.0637], [4.145947, 4.140065, 0.000934], [0.001094, 0.00026, 2.016159], [2.760906, 2.76226, 2.016159], [1.378053, 1.383935, 4.033251], [4.140053, 1.378065, 4.031383], [1.383947, 4.145935, 4.033251], [4.145947, 4.140065, 4.031383], [5.522906, -0.00026, 6.048476], [2.763094, 2.76174, 6.048476], [0.0, -0.0, 0.0], [2.762, 2.762, 0.0], [0.0, -0.0, 4.032317], [2.762, 2.762, 4.032317], [2.762119, 2.6e-05, 2.016159], [-0.000119, 2.762026, 2.016159], [2.761881, -2.6e-05, 6.048476], [0.000119, 2.761974, 6.048476]]}}, {"material": "LaGa₀.₅Sc₀.₅O₃", "is_an_ordered_model_of_an_alloy": true, "strains_along_the_cell_vectors_in_the_plane_percent": [-1.73, -1.73], "principal_strains_in_the_plane_percent": [-1.73, -1.73], "strain_along_the_growth_percent": 1.63, "mean_bonds_A": {"Ga–O": 1.982, "Sc–O": 2.071}, "mean_B_O_B_angles_degrees": {"in the plane": 153.6, "across the plane": 155.1}, "electronic_permittivity_r2scan": 4.63, "share_of_exact_exchange": 0.216, "orbitals_of_the_edges_r2scan": {"valence": {"O 2p": 0.953, "Ga 3d": 0.009, "La 5p": 0.021, "La 5d": 0.012}, "conduction": {"O 2s": 0.009, "O 2p": 0.023, "Sc 3d": 0.285, "La 5d": 0.18, "La 4f": 0.498}}, "gap_eV": {"r²SCAN": 4.88, "HSE06": 6.302, "dielectric-dependent hybrid": 6.707, "that hybrid with spin–orbit coupling": 6.711}, "structure_before_relaxing_A": {"symbols": ["O", "O", "O", "O", "O", "O", "O", "O", "O", "O", "O", "O", "Ga", "Sc", "Sc", "Ga", "La", "La", "La", "La"], "cell": [[5.524, 0.0, 0.0], [0.0, 5.524, 0.0], [0.0, 0.0, 8.032458]], "positions": [[1.2429, 1.5191, -0.200819], [4.0049, 1.2429, 0.200819], [1.5191, 4.2811, -0.200819], [4.2811, 4.0049, 0.200819], [0.27619, 0.0, 2.008114], [2.48581, 2.762, 2.008114], [1.2429, 1.5191, 4.217048], [4.0049, 1.2429, 3.81541], [1.5191, 4.2811, 4.217048], [4.2811, 4.0049, 3.81541], [-0.27619, 0.0, 6.024343], [3.03819, 2.762, 6.024343], [0.0, 0.0, 0.0], [2.762, 2.762, 0.0], [0.0, 0.0, 4.016229], [2.762, 2.762, 4.016229], [2.762, 0.0, 2.008114], [0.0, 2.762, 2.008114], [2.762, 0.0, 6.024343], [0.0, 2.762, 6.024343]]}, "structure_after_relaxing_A": {"symbols": ["O", "O", "O", "O", "O", "O", "O", "O", "O", "O", "O", "O", "Ga", "Sc", "Sc", "Ga", "La", "La", "La", "La"], "cell": [[5.524, 0.0, 0.0], [0.0, 5.524, 0.0], [0.052144, 0.0, 8.078818]], "positions": [[1.181517, 1.560957, 7.733944], [3.978687, 1.138809, 0.351303], [1.597457, 4.385191, 7.727514], [4.394627, 3.963043, 0.344874], [0.450951, 0.084477, 1.984826], [2.337121, 2.846477, 2.054583], [1.24276, 1.623191, 4.390712], [3.917445, 1.201043, 3.694535], [1.658699, 4.322957, 4.384283], [4.333385, 3.900809, 3.688106], [5.125193, -0.084477, 6.093992], [3.239023, 2.677523, 6.024235], [-0.0, -0.0, -0.0], [2.762, 2.762, 0.0], [0.026072, -0.0, 4.039409], [2.788072, 2.762, 4.039409], [2.822509, -0.169903, 2.030172], [-0.034437, 2.592097, 2.009237], [2.753635, 0.169903, 6.048646], [0.086581, 2.931903, 6.069581]]}}], "superlattice": {"thicknesses_A": {"KNbO₃": 22.2, "LaGa₀.₅Sc₀.₅O₃": 26.3}, "atoms_held": [1, 3, 6, 8, 11, 14, 17, 20, 23, 26, 29, 31, 34, 36, 39, 42, 45, 48, 51, 53, 56, 59, 63, 66, 70, 73, 76, 79, 82, 85, 89, 92, 95, 98, 102, 105, 108, 111, 115, 118], "structure_before_relaxing_A": {"symbols": ["O", "O", "O", "O", "O", "O", "O", "O", "O", "O", "O", "O", "O", "O", "O", "O", "O", "O", "O", "O", "O", "O", "O", "O", "O", "O", "O", "O", "O", "O", "O", "O", "O", "Nb", "Nb", "Nb", "Nb", "Nb", "Nb", "Nb", "Nb", "Nb", "Nb", "Nb", "K", "K", "K", "K", "K", "K", "K", "K", "K", "K", "K", "O", "O", "O", "O", "O", "O", "O", "O", "O", "O", "O", "O", "O", "O", "O", "O", "O", "O", "O", "O", "O", "O", "O", "O", "O", "O", "O", "O", "O", "O", "O", "O", "O", "O", "O", "O", "O", "O", "O", "Ga", "Ga", "Ga", "Sc", "Sc", "Sc", "Sc", "Sc", "Sc", "Sc", "Ga", "Ga", "Ga", "La", "La", "La", "La", "La", "La", "La", "La", "La", "La", "La", "La", "La"], "cell": [[5.524, 0.0, 0.0], [0.0, 5.524, 0.0], [0.169468, 0.0, 48.433902]], "positions": [[1.547521, 1.383935, 48.432968], [1.378053, 1.383935, 8.0637], [1.378053, 1.383935, 16.128334], [4.140053, 1.378065, 8.065568], [4.140053, 1.378065, 16.130202], [1.553415, 4.145935, 48.432968], [1.383947, 4.145935, 8.0637], [1.383947, 4.145935, 16.128334], [4.145947, 4.140065, 8.065568], [4.145947, 4.140065, 16.130202], [5.525094, 0.00026, 2.016159], [5.525094, 0.00026, 10.080793], [5.525094, 0.00026, 18.145427], [2.760906, 2.76226, 2.016159], [2.760906, 2.76226, 10.080793], [2.760906, 2.76226, 18.145427], [1.378053, 1.383935, 4.033251], [1.378053, 1.383935, 12.097885], [1.378053, 1.383935, 20.162519], [4.140053, 1.378065, 4.031383], [4.140053, 1.378065, 12.096017], [4.140053, 1.378065, 20.160651], [1.383947, 4.145935, 4.033251], [1.383947, 4.145935, 12.097885], [1.383947, 4.145935, 20.162519], [4.145947, 4.140065, 4.031383], [4.145947, 4.140065, 12.096017], [4.145947, 4.140065, 20.160651], [5.522906, 5.52374, 6.048476], [5.522906, 5.52374, 14.11311], [2.763094, 2.76174, 6.048476], [2.763094, 2.76174, 14.11311], [2.763094, 2.76174, 22.177744], [0.0, 0.0, -0.0], [5.524, 0.0, 8.064634], [5.524, 0.0, 16.129268], [2.762, 2.762, 8.064634], [2.762, 2.762, 16.129268], [5.524, 0.0, 4.032317], [5.524, 0.0, 12.096951], [5.524, 0.0, 20.161585], [2.762, 2.762, 4.032317], [2.762, 2.762, 12.096951], [2.762, 2.762, 20.161585], [2.762119, 2.6e-05, 2.016159], [2.762119, 2.6e-05, 10.080793], [2.762119, 2.6e-05, 18.145427], [5.523881, 2.762026, 2.016159], [5.523881, 2.762026, 10.080793], [5.523881, 2.762026, 18.145427], [2.761881, 5.523974, 6.048476], [2.761881, 5.523974, 14.11311], [5.524119, 2.761974, 6.048476], [5.524119, 2.761974, 14.11311], [5.524119, 2.761974, 22.177744], [1.142409, 1.560957, 23.852574], [1.194553, 1.560957, 31.931392], [1.246697, 1.560957, 40.01021], [3.991723, 1.138809, 24.548751], [4.043867, 1.138809, 32.627569], [4.096011, 1.138809, 40.706387], [3.978687, 1.138809, 0.351303], [1.558349, 4.385191, 23.846144], [1.610493, 4.385191, 31.924962], [1.662637, 4.385191, 40.00378], [4.407663, 3.963043, 24.542322], [4.459807, 3.963043, 32.62114], [4.511951, 3.963043, 40.699958], [4.394627, 3.963043, 0.344874], [0.463987, 0.084477, 26.182274], [0.516131, 0.084477, 34.261092], [0.568275, 0.084477, 42.33991], [2.350157, 2.846477, 26.252031], [2.402301, 2.846477, 34.330849], [2.454445, 2.846477, 42.409667], [1.255796, 1.623191, 28.58816], [1.30794, 1.623191, 36.666978], [1.360084, 1.623191, 44.745796], [3.930481, 1.201043, 27.891983], [3.982625, 1.201043, 35.970801], [4.034769, 1.201043, 44.049619], [1.671735, 4.322957, 28.581731], [1.723879, 4.322957, 36.660549], [1.776023, 4.322957, 44.739367], [4.346421, 3.900809, 27.885554], [4.398565, 3.900809, 35.964372], [4.450709, 3.900809, 44.04319], [5.086085, 5.439523, 22.212622], [5.138229, 5.439523, 30.29144], [5.190373, 5.439523, 38.370258], [5.242517, 5.439523, 46.449076], [3.252059, 2.677523, 30.221683], [3.304203, 2.677523, 38.300501], [3.356347, 2.677523, 46.379319], [5.537036, 0.0, 24.197448], [5.58918, 0.0, 32.276266], [5.641324, 0.0, 40.355084], [2.775036, 2.762, 24.197448], [2.82718, 2.762, 32.276266], [2.879324, 2.762, 40.355084], [2.762, 2.762, 0.0], [5.563108, 0.0, 28.236857], [5.615252, 0.0, 36.315675], [5.667396, 0.0, 44.394493], [2.801108, 2.762, 28.236857], [2.853252, 2.762, 36.315675], [2.905396, 2.762, 44.394493], [2.835545, 5.354097, 26.22762], [2.887689, 5.354097, 34.306438], [2.939833, 5.354097, 42.385256], [5.502599, 2.592097, 26.206685], [5.554743, 2.592097, 34.285503], [5.606887, 2.592097, 42.364321], [2.714527, 0.169903, 22.167276], [2.766671, 0.169903, 30.246094], [2.818815, 0.169903, 38.324912], [2.870959, 0.169903, 46.40373], [5.623617, 2.931903, 30.267029], [0.151761, 2.931903, 38.345847], [0.203905, 2.931903, 46.424665]]}, "structure_after_relaxing_A": {"symbols": ["O", "O", "O", "O", "O", "O", "O", "O", "O", "O", "O", "O", "O", "O", "O", "O", "O", "O", "O", "O", "O", "O", "O", "O", "O", "O", "O", "O", "O", "O", "O", "O", "O", "Nb", "Nb", "Nb", "Nb", "Nb", "Nb", "Nb", "Nb", "Nb", "Nb", "Nb", "K", "K", "K", "K", "K", "K", "K", "K", "K", "K", "K", "O", "O", "O", "O", "O", "O", "O", "O", "O", "O", "O", "O", "O", "O", "O", "O", "O", "O", "O", "O", "O", "O", "O", "O", "O", "O", "O", "O", "O", "O", "O", "O", "O", "O", "O", "O", "O", "O", "O", "Ga", "Ga", "Ga", "Sc", "Sc", "Sc", "Sc", "Sc", "Sc", "Sc", "Ga", "Ga", "Ga", "La", "La", "La", "La", "La", "La", "La", "La", "La", "La", "La", "La", "La"], "cell": [[5.524, 0.0, 0.0], [0.0, 5.524, 0.0], [0.169468, 0.0, 48.433902]], "positions": [[1.332994, 1.507034, 48.01583], [1.378053, 1.383935, 8.0637], [1.38055, 1.382065, 16.105716], [4.140053, 1.378065, 8.065568], [4.14952, 1.397335, 16.14353], [1.668501, 4.358, 47.998437], [1.383947, 4.145935, 8.0637], [1.374429, 4.138918, 16.110613], [4.145947, 4.140065, 8.065568], [4.123646, 4.156499, 16.135665], [5.63263, 0.012348, 1.983121], [5.525094, 0.00026, 10.080793], [5.562073, -0.006261, 18.133919], [2.66742, 2.777479, 2.092586], [2.760906, 2.76226, 10.080793], [2.703083, 2.763329, 18.146413], [1.359644, 1.390441, 4.083492], [1.378053, 1.383935, 12.097885], [1.257779, 1.479611, 20.262161], [4.156385, 1.390873, 4.010223], [4.140053, 1.378065, 12.096017], [3.928138, 1.156827, 20.10541], [1.374003, 4.162293, 4.083551], [1.383947, 4.145935, 12.097885], [1.576153, 4.323247, 20.341063], [4.132631, 4.175298, 4.011998], [4.145947, 4.140065, 12.096017], [4.329665, 3.947422, 20.069989], [5.503904, 5.525515, 6.052823], [5.522906, 5.52374, 14.11311], [2.774272, 2.764749, 6.080806], [2.763094, 2.76174, 14.11311], [2.937623, 2.679477, 22.086027], [-0.054724, 0.01358, 0.073167], [5.524, 0.0, 8.064634], [5.524949, -0.018949, 16.138869], [2.762, 2.762, 8.064634], [2.757835, 2.744271, 16.105602], [5.53797, -0.035524, 4.108385], [5.524, 0.0, 12.096951], [5.495049, 0.062709, 20.19448], [2.763235, 2.72417, 3.990885], [2.762, 2.762, 12.096951], [2.796339, 2.833327, 20.144355], [2.772351, -0.021253, 2.047128], [2.762119, 2.6e-05, 10.080793], [2.748371, -0.001317, 18.098468], [5.501994, 2.741471, 2.047738], [5.523881, 2.762026, 10.080793], [5.529548, 2.750268, 18.098124], [2.764254, 5.518928, 6.064038], [2.761881, 5.523974, 14.11311], [5.522686, 2.754368, 6.06451], [5.524119, 2.761974, 14.11311], [5.564428, 2.837518, 22.300341], [1.307314, 1.424313, 24.028509], [1.194553, 1.560957, 31.931392], [1.248449, 1.560642, 40.000226], [4.061559, 1.15247, 24.452843], [4.043867, 1.138809, 32.627569], [4.095134, 1.140798, 40.681977], [3.946908, 1.135876, -0.010016], [1.613416, 4.387913, 23.980842], [1.610493, 4.385191, 31.924962], [1.661605, 4.382886, 39.99452], [4.373823, 4.034464, 24.553767], [4.459807, 3.963043, 32.62114], [4.508153, 3.964319, 40.677495], [4.405647, 3.942154, -0.011215], [0.440236, 0.067182, 26.234041], [0.516131, 0.084477, 34.261092], [0.558927, 0.081481, 42.289558], [2.389002, 2.847387, 26.278338], [2.402301, 2.846477, 34.330849], [2.463509, 2.845326, 42.375655], [1.261078, 1.637117, 28.588782], [1.30794, 1.623191, 36.666978], [1.340034, 1.630047, 44.654009], [3.936863, 1.204271, 27.906564], [3.982625, 1.201043, 35.970801], [4.020589, 1.188211, 44.02497], [1.692981, 4.338266, 28.585439], [1.723879, 4.322957, 36.660549], [1.778917, 4.335755, 44.650212], [4.375153, 3.890643, 27.903955], [4.398565, 3.900809, 35.964372], [4.462575, 3.883958, 44.023517], [5.269126, 5.511403, 22.108354], [5.14159, 5.442943, 30.304552], [5.190373, 5.439523, 38.370258], [5.299774, 5.46754, 46.36033], [3.256146, 2.681026, 30.230174], [3.304203, 2.677523, 38.300501], [3.289296, 2.689002, 46.307024], [5.59609, -0.022086, 24.278376], [5.58918, 0.0, 32.276266], [5.637618, 4.9e-05, 40.329169], [2.781447, 2.761129, 24.237507], [2.82718, 2.762, 32.276266], [2.881273, 2.761865, 40.333496], [2.745694, 2.795919, -0.006045], [5.566414, 0.007956, 28.257484], [5.615252, 0.0, 36.315675], [5.673554, -0.004174, 44.321466], [2.818643, 2.771881, 28.250549], [2.853252, 2.762, 36.315675], [2.890584, 2.764497, 44.344451], [2.834772, 5.385766, 26.231099], [2.887689, 5.354097, 34.306438], [2.932253, 5.352819, 42.344469], [5.529831, 2.618497, 26.200618], [5.554743, 2.592097, 34.285503], [5.612272, 2.590911, 42.326301], [2.747564, 0.141794, 22.391634], [2.77052, 0.175502, 30.252253], [2.818815, 0.169903, 38.324912], [2.886816, 0.178771, 46.313636], [5.628278, 2.936459, 30.26477], [0.151761, 2.931903, 38.345847], [0.15141, 2.910548, 46.327163]]}}, "run_times": ["r²SCAN relaxation of a strained layer in the DFT code, 4 runs (20 atoms): 18 to 53 s each on 16 vCPUs (AMD EPYC).", "r²SCAN bands and permittivity of a strained layer in the DFT code, 2 runs (20 atoms): 68 to 104 s each on 16 vCPUs (AMD EPYC, Intel Xeon).", "r²SCAN, HSE06, dielectric-dependent hybrid and spin–orbit levels of a strained layer in the DFT code, 2 runs (20 atoms): 104 to 135 s each on 16 vCPUs (AMD EPYC).", "r²SCAN relaxation of the superlattice (120 atoms): 256 s on 16 vCPUs (AMD EPYC)."]}